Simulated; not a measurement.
{"formula": "Sc5Sb3", "space_group": "P6_3/mcm", "property": "relaxed structure and formation energy", "method": {"name": "r²SCAN", "program": "dft", "known_error": "On compounds other than oxides and halides in our tests, it missed measured formation enthalpies by 0.06 eV per atom and volumes by 1.6% on average. Its competing phases and elements may have used any of our builds. Put on one zero, their energies agreed within 0.13 meV per atom in nine of ten, but about one magnetic run in fifty ended in another state."}, "notes": ["A learned potential took the relaxation's first steps, and DFT finished it. No distortion of lower symmetry was looked for, except any that an order of spins or orbitals brings, so the crystal may be unstable against one.", "The values with spin–orbit coupling rest on a further run, with no atom moved and the spins started along c. All the others leave it out.", "The hull is built from a list of measured and predicted phases of these elements, in the same method. Most of those were relaxed by a learned potential and then loosely by DFT, which in a few left the potential's cell as it was.", "In our tests the cohesive energies of 22 transition metals missed by 0.4 eV per atom on average, and a compound carries its elements' errors in proportion.", "The states at the Fermi level are averaged over about 0.1 eV.", "A label such as Sc1 counts that element's sites, in the structure's order.", "The formation energy is relative to hcp Sc (ferromagnetic in r²SCAN, unlike the real metal; the moments lower that metal by about 40 meV per Sc atom) and rhombohedral Sb.", "r²SCAN can give a metal moments that are too large, or that the real one lacks, and can choose the wrong order."], "caution": "Some of these results are doubtful; see the notes after them.", "structure": {"cell": {"a": 8.453, "c": 5.914}, "sites": [["Sc", "4d", "1/3", "2/3", 0], ["Sc", "6g", 0.2466, 0, 0.25], ["Sb", "6g", 0.6137, 0, 0.25]], "relaxed_in": "r²SCAN", "before_relaxation": {"source": "a calculated one from the Open Quantum Materials Database", "space_group": "P6_3/mcm", "cell": {"a": 8.425, "c": 5.894}, "sites": [["Sc", "4d", "1/3", "2/3", 0], ["Sc", "6g", 0.2457, 0, 0.25], ["Sb", "6g", 0.6122, 0, 0.25]]}}, "values": {"formation_energy_eV_per_atom": -0.963, "energy_above_hull_meV_per_atom": 10, "cohesive_energy_eV_per_atom": 4.43, "band_gap_eV": 0.0, "states_at_fermi_level_per_eV_per_atom": 0.61, "unenhanced_sommerfeld_coefficient_mJ_per_K2_per_mol_of_atoms": 1.43, "density_g_per_cm3": 5.35, "volume_Å3_per_atom": 22.87, "magnetic_order": "ferromagnetic", "kind_of_order_is_decided_in_this_method": false, "net_moment_μB_per_formula_unit": 1.32, "formation_energy_with_spin_orbit_eV_per_atom": -0.962, "band_gap_with_spin_orbit_eV": 0.0, "states_at_fermi_level_with_spin_orbit_per_eV_per_atom": 0.61, "dimensions_of_bonding": 3, "is_polar": false, "nearest_neighbours_Å": {"Sc–Sb": 2.86, "Sc–Sc": 2.96}, "neighbours": {"Sc1": "8 Sc (2 at 2.96 and 6 at 3.57 Å) and 6 Sb at 3.01 Å", "Sc2": "5 Sb (2 at 2.86, 1 at 3.10 and 2 at 3.18 Å) and 10 Sc (4 at 3.57, 2 at 3.61 and 4 at 3.62 Å)", "Sb": "9 Sc at 2.86 to 3.18 Å"}, "shortest_distances_of_other_pairs_Å": {"Sb–Sb": 3.53}, "lowest_mixture_of_other_formulas": [{"formula": "Sc2Sb", "space_group": "P4/nmm", "share_of_atoms": 0.75, "formation_energy_eV_per_atom": -0.899, "structure_is_from": "the Materials Project"}, {"formula": "ScSb", "space_group": "Fm-3m", "share_of_atoms": 0.25, "formation_energy_eV_per_atom": -1.121, "structure_is_from": "the Materials Project"}], "energy_above_that_mixture_meV_per_atom": -9}, "measured": ["Measured on Sc5Sb3 (Pnma): formation enthalpy -763 kJ/mol (give or take 0.029, at 298 K, by direct synthesis calorimetry)."], "notes_on_the_results": {"notes": ["The crystal lies 10 meV per atom above another structure of this formula, one from the Materials Project in space group Pnma. That structure has a formation energy of −0.973 eV per atom and 23.3 Å³ per atom, and is listed with 32 atoms in its primitive cell. On its own mesh of k-points, that structure's gap is zero in r²SCAN (a full calculation may find another magnetic order, and a gap that differs by about 1 eV). The Materials Project or the COD lists a sample in that space group.", "The relaxed crystal is itself among the listed phases, one built by analogy with a form of Y₅Sb₃.", "The magnetic order is undecided, since the lowest states are too close to rank with confidence."]}, "run_times": {"relaxation_and_ground_state": ["The learned potential PET-MAD, first guess at the structure, which DFT may not use (16 atoms): 13 s on 4 vCPUs (AMD EPYC).", "r²SCAN single point, 2 runs (16 atoms): 10 s (175 k-points, light settings) and 16 s (36 k-points, spin-polarised) on 4 vCPUs (AMD EPYC).", "r²SCAN single point, 13 runs (spin-polarised): from 9 s (16 atoms, 175 k-points, light settings) to 7.3 min (32 atoms, 144 k-points, light settings) on 16 vCPUs, summing to 17 min.", "r²SCAN relaxation (16 atoms, 175 k-points, spin-polarised, 6 steps): 25 s on 16 vCPUs (Intel Xeon).", "r²SCAN single point, 5 runs (spin-polarised, light settings): from 38 s (16 atoms, 175 k-points) to 4.1 min (32 atoms, 100 k-points) on 16 vCPUs, summing to 8.4 min.", "r²SCAN single point with band energies (16 atoms, 324 k-points, bands at 78 k-points, spin-polarised): 39 s on 16 vCPUs (Intel Xeon).", "r²SCAN single point with density of states (16 atoms, 80 k-points, 640-point k-mesh for the density of states, spin-polarised): 11 s on 16 vCPUs (AMD EPYC).", "r²SCAN+SOC single point with density of states (16 atoms, 80 k-points, 640-point k-mesh for the density of states): 67 s on 16 vCPUs (Intel Xeon).", "Together these used 7.4 vCPU-hours."]}}